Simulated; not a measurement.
{"formula": "CrSi2", "space_group": "P6_222", "property": "relaxed structure and ground state", "method": {"name": "SCAN", "program": "VASP 6.6.1", "in_general": "The crystal is relaxed with density functional theory in VASP, a plane-wave PAW code, using SCAN, a meta-GGA functional, with spin. DFT starts from a learned potential's guess (PET-MAD or PET-OMat) where that lies near the starting structure, and from the starting structure too where the guess goes far. A few collinear magnetic orders are tried wherever a moment survives, and the relaxation keeps the starting symmetry unless such an order lowers it. All this is at 0 K, for perfectly ordered crystals, without zero-point energy, spin–orbit coupling, a Hubbard U or long-range dispersion forces. VASP gives the energies, forces and stresses, and our own optimiser moves the atoms and the cell, with the stress corrected for the finite cutoff."}, "structure": {"cell": {"a": 4.368, "c": 6.288}, "sites": [["Cr", "3c", 0.5, 0, 0], ["Si", "6i", 0.1657, 0.3314, 0]], "relaxed_in": "SCAN", "starting_structure": "a measured one from the Crystallography Open Database", "before_relaxation": {"space_group": "P6_222", "cell": {"a": 4.422, "c": 6.351}, "sites": [["Cr", "3c", 0.5, 0, 0], ["Si", "6i", 0.1667, 0.3334, 0]]}}, "values": {"volume_Å3_per_atom": 11.54, "density_g_per_cm3": 5.19, "formation_energy_eV_per_atom": -0.223, "band_gap_eV": 0.64, "least_direct_gap_eV": 0.84, "magnetic_order": "none"}, "measured": ["Measured at an unlisted temperature: a = 4.422 Å and c = 6.351 Å (Arkiv foer Kemi, Mineralogi och Geologi, A 11, 1, 1934; COD 1010033). Cells that old were often given in kX units, and so may be 0.2% too short. The relaxed volume is 3.4% smaller. In the measured cell, the relaxed fractional coordinates put every atom within 0.01 Å of its measured place."], "notes_on_the_results": {"notes": ["Relaxed CrSi₂: space group P6_222, 9 atoms in the primitive cell, 11.54 Å³ per atom, 5.19 g/cm³", "Neighbours: Cr has 10 Si (4 at 2.45, 4 at 2.52 and 2 at 2.53 Å) and 4 Cr at 3.03 Å. Si has 5 Si (2 at 2.44, 1 at 2.51 and 2 at 2.53 Å) and 5 Cr (2 at 2.45, 2 at 2.52 and 1 at 2.53 Å).", "Formation energy: −0.223 eV per atom, from antiferromagnetic bcc Cr (space group Im-3m) and Si (space group Fd-3m).", "Magnetism: no moments survive from a start with parallel spins.", "Band gap (SCAN): 0.64 eV, indirect, from L to M. The least direct gap is 0.84 eV, at L."]}, "run_times": {"this_calculation": ["VASP, SCAN single point, 3 runs (9 atoms): from 2.5 min (75 k-points, spin-polarised, light settings) to 3.4 min (288 k-points) on 4 vCPUs, summing to 8.6 min.", "The learned potential PET-OMat, finite-difference Hessian to precondition DFT's relaxation (9 atoms): 10 s on 4 vCPUs (AMD EPYC).", "VASP, SCAN relaxation (9 atoms, 108 k-points, 3 steps): 3.2 min on 16 vCPUs (AMD EPYC).", "VASP, SCAN single point with band energies (9 atoms, 245 k-points, bands at 149 k-points): 11 min on 4 vCPUs (AMD EPYC).", "Together these used 2.2 vCPU-hours."]}}